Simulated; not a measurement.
{"formula": "PdH", "space_group": "Fm-3m", "property": "the elastic constants, and the bulk, shear and Young's moduli", "method": {"name": "small strains, starting from the crystal as relaxed in r²SCAN", "program": "our DFT code", "run_in": "r²SCAN", "as_run": ["Our DFT code strained the relaxed crystal, in r²SCAN."], "in_general": "The cell is strained slightly along each independent direction, its atoms are relaxed, and the elastic constants are read from the stresses, in the ground state's own method and magnetic order. The moduli are Hill's means for a dense polycrystal at 0 K. They say how a perfect crystal gives at first, and nothing of when it yields or breaks. Our DFT code, VASP or ABINIT gives the forces and stresses, and our own scripts fit the constants to them. Outside our DFT code they also relax the atoms, and they correct VASP's stress for its cutoff."}, "notes": ["Our DFT code strained the relaxed crystal, in r²SCAN."], "caution": "Some of these results are doubtful; see the notes after them.", "structure": {"cell": {"a": 4.101}, "sites": [["Pd", "4a", 0, 0, 0], ["H", "4b", 0.5, 0.5, 0.5]], "relaxed_in": "r²SCAN", "starting_structure": "a measured one from the Crystallography Open Database"}, "values": {"bulk_modulus_in_GPa": 188, "shear_modulus_in_GPa": 38, "Young's_modulus_in_GPa": 107}, "notes_on_the_results": {"notes": ["Elastic constants in GPa (atoms relaxed under strains of about 2%): C₁₁ = 211, C₁₂ = 176, C₄₄ = 63.7.", "A polycrystal, by Hill's mean: bulk modulus 188 GPa, shear modulus 37.9 GPa, Young's modulus 107 GPa, Poisson's ratio 0.41. The crystal is so anisotropic that the mean is only a rough guide, since Reuss's and Voigt's bounds put the shear modulus between 30.8 and 45.1 GPa."]}, "run_times": {"this_calculation": ["Our DFT code, r²SCAN relaxation in a fixed cell for the elastic constants, 2 runs (2 atoms, 28×28×28 k-mesh, 1 step): 6 to 7 s each on 16 vCPUs (AMD EPYC)."]}}